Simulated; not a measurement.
{"formula": "Ba2AgGe2Si", "space_group": "Fmmm", "property": "relaxed structure and formation energy", "method": {"name": "r²SCAN", "program": "dft", "known_error": "On alloys and other crystals with few anions or none in our tests, it missed measured formation enthalpies by 0.05 eV per atom and volumes by 1.5% on average. Its competing phases and elements may have used any of our builds. Put on one zero, their energies agreed within 0.13 meV per atom in nine of ten, but about one magnetic run in fifty ended in another state."}, "notes": ["A learned potential took the relaxation's first steps, and DFT finished it. No distortion of lower symmetry was looked for, except any that an order of spins or orbitals brings, so the crystal may be unstable against one.", "The hull is built from a list of measured and predicted phases of these elements, in the same method. Most of those were relaxed by a learned potential and then loosely by DFT, which in a few left the potential's cell as it was.", "In our tests the cohesive energies of 22 transition metals missed by 0.4 eV per atom on average, and a compound carries its elements' errors in proportion.", "The states at the Fermi level are averaged over about 0.1 eV.", "A label such as Ba1 counts that element's sites, in the structure's order.", "The formation energy is relative to bcc Ba, fcc Ag, diamond Ge and diamond Si.", "Our list of phases has no other structure of this formula, so none was compared."], "values": {"formation_energy_eV_per_atom": -0.582, "energy_above_hull_meV_per_atom": 5, "cohesive_energy_eV_per_atom": 3.81, "band_gap_eV": 0.0, "states_at_fermi_level_per_eV_per_atom": 0.15, "unenhanced_sommerfeld_coefficient_mJ_per_K2_per_mol_of_atoms": 0.35, "density_g_per_cm3": 5.57, "volume_Å3_per_atom": 27.61, "magnetic_order": "none", "dimensions_of_bonding": 3, "is_polar": false, "nearest_neighbours_Å": {"Ge–Si": 2.44, "Ag–Si": 2.54, "Ba–Si": 3.47, "Ba–Ag": 3.52}, "neighbours": {"Ba1": "4 Ag at 3.52 Å, 4 Ge at 3.55 Å and 4 Si at 3.58 Å", "Ba2": "2 Si at 3.47 Å, 8 Ge (4 at 3.49 and 4 at 3.60 Å) and 2 Ag at 3.61 Å", "Ag": "1 Si at 2.54 Å, 2 Ge at 2.64 Å and 6 Ba (4 at 3.52 and 2 at 3.61 Å)", "Ge": "1 Si at 2.44 Å, 1 Ge at 2.51 Å, 1 Ag at 2.64 Å and 6 Ba (2 at 3.49, 2 at 3.55 and 2 at 3.60 Å)", "Si": "2 Ge at 2.44 Å, 1 Ag at 2.54 Å and 6 Ba (2 at 3.47 and 4 at 3.58 Å)"}, "lowest_mixture_of_other_formulas": [{"formula": "Ba2AgGe3", "space_group": "Fddd", "share_of_atoms": 0.667, "formation_energy_eV_per_atom": -0.621, "structure_is_by_analogy": true}, {"formula": "Ba2AgSi3", "space_group": "Fddd", "share_of_atoms": 0.333, "formation_energy_eV_per_atom": -0.518, "structure_is_from": "the Materials Project"}], "energy_above_that_mixture_meV_per_atom": 5}, "structure": {"cell": {"a": 8.792, "b": 9.928, "c": 15.184}, "sites": [["Ba", "8f", 0.25, 0.25, 0.25], ["Ba", "8h", 0, 0.2483, 0], ["Ag", "8i", 0, 0, 0.3284], ["Ge", "16n", 0.2574, 0, 0.4175], ["Si", "8i", 0, 0, 0.1608]], "relaxed_in": "r²SCAN", "before_relaxation": {"source": "a guess, made by putting other elements into a known structure and scaling its cell", "space_group": "Fmmm", "cell": {"a": 8.877, "b": 9.826, "c": 15.396}, "sites": [["Ba", "8f", 0.25, 0.25, 0.25], ["Ba", "8h", 0, 0.2429, 0], ["Ag", "8i", 0, 0, 0.3302], ["Ge", "16n", 0.2467, 0, 0.4138], ["Si", "8i", 0, 0, 0.1701]]}}, "notes_on_the_results": {"notes": ["No moments survive from a start with parallel spins.", "It has no gap, as the valence and conduction bands overlap, by at least 0.27 eV."]}, "run_times": {"relaxation_and_ground_state": ["The learned potential PET-MAD, first guess at the structure, which DFT may not use (12 atoms): 11 s on 4 vCPUs (AMD EPYC).", "r²SCAN single point, 3 runs (12 atoms): from 14 s (96 k-points, light settings) to 22 s (96 k-points, spin-polarised, light settings) on 4 vCPUs (AMD EPYC), summing to 55 s.", "r²SCAN single point (12 atoms, 288 k-points): 14 s on 16 vCPUs (Intel Xeon).", "r²SCAN relaxation (12 atoms, 128 k-points, 6 steps): 16 s on 16 vCPUs (AMD EPYC).", "r²SCAN single point with band energies, 3 runs (12 atoms, 147 k-points): from 7 s (bands at 28 k-points) to 37 s (bands at 384 k-points) on 16 vCPUs (AMD EPYC), summing to 70 s.", "r²SCAN single point with band energies (12 atoms, 147 k-points, bands at 15 k-points): 21 s on 4 vCPUs (AMD EPYC).", "Together these used 32 vCPU-minutes."]}}